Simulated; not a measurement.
{"subject": "A step of wet etching: the Si–N bond of Si(NHSiH₃)(NH₂)₂–NH₂, attacked in water by HF₂⁻, with 3 further water molecules", "context": "The cluster is a free molecule that stands for one site of silicon nitride, with no lattice to hold it. The etchant is met in buffered and dilute HF. Clusters and etchants are crossed systematically, so this needn't be a workable etch, and one step's rate isn't a film's etch rate.", "cluster_smiles": "N[Si:1](N)(N[SiH3])[NH2:2]", "etchant_smiles": "[F-:3].F", "numbered_atoms": "1 is the centre, 2 leaves it, and 3 or an atom like it attacks. Protons on N, O, S and halogens are free to move, so the names are of the starting forms.", "total_charge": -1, "method": {"search": "A learned potential (OrbMol-v2), with a correction for the solvent that we fitted to DFT, searched at random for the complexes, intermediates and saddles, with protons passing directly or by way of the other molecules. It kept only paths on which the named etchant breaks the named bond, though a water may bind the centre too, and which leave the cluster's other bonds whole. So an attack by another of the molecules, on another bond or on a capping group may be faster. Most of that search ran on a quicker network that we taught to copy the potential, which then refined the lowest. All structures are closed shells, so no path by way of radicals, or of the solid's own electrons and holes, was searched.", "structures_and_vibrations": "B3LYP-D4 in PySCF, in a C-PCM continuum of water with SMD's radii (but at least 2 Å for metals), then converged the lowest candidates, followed each saddle downhill to both its ends by relaxations in short steps, and gave the vibrations, by differences of its forces. Its basis is def2-SVP on H to F, and def2-TZVP on heavier atoms without the main groups' f functions, with diffuse functions on N, chalcogens and halogens. Every structure, vibration and energy here is from DFT or beyond. ", "energies": "Final energies are single points by PySCF, in the def2-TZVPD basis with density fitting, in SMD's continuum of water at 25 °C, with SMD18's radii for Br and I and at least 2 Å for each metal. Elements past Kr have def2's scalar-relativistic core potentials, and there is no other relativity, no spin–orbit coupling and no counterpoise correction. The second continuum is C-PCM, with 1.2 times the van der Waals radii (1.32 Å for H, and at least 2.4 Å for metals) and no surface tensions. The values in a vacuum are on the same structures. There most ions with two or more negative charges don't bind their last electrons, which only the basis holds in. CCSD(T) is a composite estimate of its basis limit in a vacuum, with ωB97M-V's solvation energy added: Hartree–Fock in quadruple zeta, MP2's correlation extrapolated from triple and quadruple zeta (both by PySCF), and Psi4's DLPNO-CCSD(T) less its local MP2 in triple zeta, with its normal cut-offs, but for a tight one on pairs and looser ones on triples. The bases are jun-cc-pV(n+d)Z for H, B to F and Al to Cl, cc-pwCVnZ for the d block, and aug-cc-pwCVnZ less its highest diffuse shell for the heavier p block, with core potentials from Cu on. The d block's outer cores and the heavier p block's d shells are correlated, and other cores are frozen. On 14 small reactions of ours, the local approximation was 0.014 eV (0.6% of their mean size) from canonical CCSD(T) on average, and at most 0.04 eV (3%), and bound every complex a little too weakly.", "charges_and_bond_orders": "Charges, Wiberg's bond orders (both in intrinsic atomic orbitals) and frontier levels are ωB97M-V's in SMD. Atoms are numbered by their lines in that point's own structure, and angles are in degrees.", "free_energies": "A free energy adds to each method's energy the zero-point and thermal terms of a rigid rotor and harmonic oscillator, with Grimme's free-rotor entropy for soft modes, at 1 mol/L. Each state is the lowest arrangement that was found for it, with no symmetry number or entropy of conformers, so values are for one bond. Changes of conformer and of hydrogen bonds, the moves of protons away from an intermediate's centre or within the reactants' and products' complexes, and a metal's uptake of water are all taken to be fast.", "barriers_and_rates": "The barrier is the largest rise in free energy along the path, from the separate reactants, their complex, or any intermediate that is reached before that rise's top. B3LYP-D4, with estimated thermal terms, judges which minima off the path are so reached. But where such a minimum seemed deep enough to raise the barrier, and its way in lay within about 30 kJ/mol of that top, ωB97M-V at 25 °C settles it for all methods. Every method's barrier is along the path that is lowest by ωB97M-V, which needn't be its own lowest. Rates are Eyring's, with no tunnelling or recrossing. The continuum is that of pure water at 25 °C at every temperature, which is a rough stand-in for a hot or concentrated bath, and its own entropy is counted in the energy. Bringing molecules together costs a gas's entropy here, so a barrier from the separate reactants probably grows too fast with temperature, by roughly 15 kJ/mol in 100 K, and these rates give no reliable activation energy."}, "known_errors": "These calculations missed their check against measurements, in every method. On 31 measured rates of molecules in water, ωB97M-V's barriers are 13 kJ/mol (17%) off on average, which is over a hundredfold in rate. It orders 49 of 53 clearly different pairs of molecules' rates rightly, but its differences are about as far off as the measured ones are large. Against 19 etch rates of Si, Ge and their compounds, each taken as one site's barrier, it's 27 kJ/mol (30%) off, and orders only 16 of 21 clear pairs rightly, so it doesn't predict selectivities. Its 22 activation energies are 30 kJ/mol (51%) too low on average. No molecule tested an oxidation, fluoride's attack on Si, or any bond of Si or Ge but Si–O, and nothing tested HfO₂, ZrO₂, a low-k film or any III–V compound but AlN. For Si–N bonds, ωB97M-V's barriers are 38 kJ/mol (40%) too low on average against six etch rates of silicon nitride, and they wrongly make it faster than silica in dilute HF. In our own tests, three new searches in place of the one, with an earlier and less thorough way of following them up, moved 102 barriers by 4 kJ/mol (6%) on average, 13 of them by over 10, and by at most 26. Converging and vibrating the structures again in a triple-zeta basis on every atom moved 21 smaller cases' barriers by 1.2 kJ/mol (1.4%) on average, and by at most 4. The forces leave out the grid's response. Adding it, on a finer grid, moved 34 structures' free energies by 0.3 kJ/mol on average (0.4% of a typical barrier), and by at most 3.", "separate_reactants": {"about": "The zero of every level is the cluster alone at 1 mol/L, and the etchant together with its waters at 1 mol/L, each in the continuum. The etchant's waters are arranged as in a further search, for forms with fewer hydrogen bonds, whose softer vibrations lower the free energy. ", "cluster": {"centre": "Si2", "centre's_charge": 1.74, "centre's_neighbours": [{"atoms": "Si2–N4", "group": "NH₂, which leaves", "length_ang": 1.72, "bond_order": 0.81, "charge": -1.05, "hydrogen_bonds_accepted": 0}, {"atoms": "Si2–N1", "group": "NH₂", "length_ang": 1.723, "bond_order": 0.79, "charge": -1.05, "hydrogen_bonds_accepted": 0, "angle_from_the_leaving_atom": 123}, {"atoms": "Si2–N3", "group": "NH₂", "length_ang": 1.719, "bond_order": 0.81, "charge": -1.06, "hydrogen_bonds_accepted": 0, "angle_from_the_leaving_atom": 104}, {"atoms": "Si2–N5", "group": "NH(Si)", "length_ang": 1.733, "bond_order": 0.74, "charge": -1.2, "hydrogen_bonds_accepted": 0, "angle_from_the_leaving_atom": 104}], "highest_filled_eV": -9.282, "lowest_empty_eV": 0.824}, "etchant_with_its_waters": {"molecules": "HF₂⁻ + 3 H₂O", "highest_filled_eV": -11.33, "imaginary_modes_counted_as_real_per_cm": ["52i"]}}, "mechanism": "associative: the centre takes a new group, and the bond breaks afterwards", "lowest_path_found": [{"point": "the reactants' complex", "molecules": "Si₂H₁₁N₄⁺ + 2 F⁻ + 3 H₂O", "free_energy_at_25_C_kJ_per_mol": {"ωB97M-V": 28.1, "PBE0-D3(BJ)": 18.4, "r²SCAN-D4": 14.4, "LC-ωPBE-D3(BJ)": 24.6, "ωB97M-V in C-PCM": 38.5}, "energy_without_thermal_terms_by_ωB97M-V_kJ_per_mol": -52.3, "centre": "Si2", "centre's_charge": 1.77, "centre's_neighbours": [{"atoms": "Si2–N6", "group": "NH₃, which leaves", "length_ang": 1.819, "bond_order": 0.58, "charge": -0.83, "hydrogen_bonds_accepted": 0}, {"atoms": "Si2–N1", "group": "NH₂", "length_ang": 1.691, "bond_order": 0.88, "charge": -1.04, "hydrogen_bonds_accepted": 0, "angle_from_the_leaving_atom": 115}, {"atoms": "Si2–N3", "group": "NH₂", "length_ang": 1.716, "bond_order": 0.81, "charge": -1.02, "hydrogen_bonds_accepted": 1, "angle_from_the_leaving_atom": 101}, {"atoms": "Si2–N4", "group": "NH(Si)", "length_ang": 1.705, "bond_order": 0.81, "charge": -1.2, "hydrogen_bonds_accepted": 0, "angle_from_the_leaving_atom": 104}], "imaginary_modes_counted_as_real_per_cm": ["6i"]}, {"point": "saddle 1", "what": "Between the two ends of its descents, Si2–F7 forms.", "unstable_mode_per_cm": "115i", "that_mode_mostly_changes": ["Si2–F7"], "free_energy_at_25_C_kJ_per_mol": {"ωB97M-V": 37.1, "PBE0-D3(BJ)": 40.4, "r²SCAN-D4": 28.5, "LC-ωPBE-D3(BJ)": 40.1, "ωB97M-V in C-PCM": 51.7}, "energy_without_thermal_terms_by_ωB97M-V_kJ_per_mol": -52.3, "centre": "Si2", "centre's_charge": 1.75, "centre's_neighbours": [{"atoms": "Si2–N6", "group": "NH₃, which leaves", "length_ang": 1.846, "bond_order": 0.54, "charge": -0.8, "hydrogen_bonds_accepted": 0}, {"atoms": "Si2–N1", "group": "NH₂", "length_ang": 1.743, "bond_order": 0.77, "charge": -1.02, "hydrogen_bonds_accepted": 1, "angle_from_the_leaving_atom": 97}, {"atoms": "Si2–N3", "group": "NH₂", "length_ang": 1.697, "bond_order": 0.87, "charge": -1.03, "hydrogen_bonds_accepted": 0, "angle_from_the_leaving_atom": 116}, {"atoms": "Si2–N4", "group": "NH(Si)", "length_ang": 1.71, "bond_order": 0.81, "charge": -1.18, "hydrogen_bonds_accepted": 0, "angle_from_the_leaving_atom": 108}, {"atoms": "Si2–F7", "group": "F", "length_ang": 2.417, "bond_order": 0.13, "charge": -0.68, "hydrogen_bonds_accepted": 2, "angle_from_the_leaving_atom": 74}]}, {"point": "intermediate 1", "what": "an adduct", "molecules": "Si₂H₁₁N₄F + F⁻ + 3 H₂O", "free_energy_at_25_C_kJ_per_mol": {"ωB97M-V": -15.2, "PBE0-D3(BJ)": -16.1, "r²SCAN-D4": -26.7, "LC-ωPBE-D3(BJ)": -13.1, "ωB97M-V in C-PCM": -5.5}, "energy_without_thermal_terms_by_ωB97M-V_kJ_per_mol": -112.3, "note": "It's the same molecule as intermediate 2, but for its conformer and any protons away from the centre, with a like group named as the one that leaves. So no saddle need be crossed between them.", "centre": "Si2", "centre's_charge": 1.76, "centre's_neighbours": [{"atoms": "Si2–N6", "group": "NH₃, which leaves", "length_ang": 2.004, "bond_order": 0.42, "charge": -0.78, "hydrogen_bonds_accepted": 0}, {"atoms": "Si2–N1", "group": "NH₂", "length_ang": 1.757, "bond_order": 0.73, "charge": -1.01, "hydrogen_bonds_accepted": 1, "angle_from_the_leaving_atom": 87}, {"atoms": "Si2–N3", "group": "NH₂", "length_ang": 1.751, "bond_order": 0.75, "charge": -1.01, "hydrogen_bonds_accepted": 1, "angle_from_the_leaving_atom": 89}, {"atoms": "Si2–N4", "group": "NH(Si)", "length_ang": 1.743, "bond_order": 0.74, "charge": -1.18, "hydrogen_bonds_accepted": 0, "angle_from_the_leaving_atom": 90}, {"atoms": "Si2–F7", "group": "F", "length_ang": 1.733, "bond_order": 0.46, "charge": -0.65, "hydrogen_bonds_accepted": 0, "angle_from_the_leaving_atom": 179}]}, {"point": "saddle 2", "what": "Between the two ends of its descents, Si2–N6 breaks.", "unstable_mode_per_cm": "91i", "that_mode_mostly_changes": ["Si2–N6"], "free_energy_at_25_C_kJ_per_mol": {"ωB97M-V": -7.2, "PBE0-D3(BJ)": -2.5, "r²SCAN-D4": -11.5, "LC-ωPBE-D3(BJ)": 1.6, "ωB97M-V in C-PCM": 2.5}, "energy_without_thermal_terms_by_ωB97M-V_kJ_per_mol": -79.1, "centre": "Si2", "centre's_charge": 1.81, "centre's_neighbours": [{"atoms": "Si2–N6", "group": "NH₃, which leaves", "length_ang": 2.706, "bond_order": 0.12, "charge": -0.84, "hydrogen_bonds_accepted": 0}, {"atoms": "Si2–N1", "group": "NH₂", "length_ang": 1.708, "bond_order": 0.82, "charge": -1.04, "hydrogen_bonds_accepted": 0, "angle_from_the_leaving_atom": 80}, {"atoms": "Si2–N3", "group": "NH₂", "length_ang": 1.728, "bond_order": 0.78, "charge": -1.01, "hydrogen_bonds_accepted": 1, "angle_from_the_leaving_atom": 79}, {"atoms": "Si2–N4", "group": "NH(Si)", "length_ang": 1.711, "bond_order": 0.78, "charge": -1.21, "hydrogen_bonds_accepted": 0, "angle_from_the_leaving_atom": 82}, {"atoms": "Si2–F7", "group": "F", "length_ang": 1.672, "bond_order": 0.54, "charge": -0.6, "hydrogen_bonds_accepted": 1, "angle_from_the_leaving_atom": 173}], "other_imaginary_modes_counted_as_real_per_cm": ["31i"]}, {"point": "the products' complex", "molecules": "Si₂H₈N₃F + NH₃ + F⁻ + 3 H₂O", "free_energy_at_25_C_kJ_per_mol": {"ωB97M-V": -24.1, "PBE0-D3(BJ)": -24.9, "r²SCAN-D4": -34.1, "LC-ωPBE-D3(BJ)": -18.1, "ωB97M-V in C-PCM": -12.5}, "energy_without_thermal_terms_by_ωB97M-V_kJ_per_mol": -103.3, "centre": "Si2", "centre's_charge": 1.85, "centre's_neighbours": [{"atoms": "Si2–N6", "group": "NH₃, which leaves", "length_ang": 4.32, "bond_order": 0, "charge": -0.83, "hydrogen_bonds_accepted": 1}, {"atoms": "Si2–N1", "group": "NH₂", "length_ang": 1.712, "bond_order": 0.81, "charge": -1.03, "hydrogen_bonds_accepted": 1}, {"atoms": "Si2–N3", "group": "NH₂", "length_ang": 1.712, "bond_order": 0.81, "charge": -1.03, "hydrogen_bonds_accepted": 1}, {"atoms": "Si2–N4", "group": "NH(Si)", "length_ang": 1.698, "bond_order": 0.81, "charge": -1.21, "hydrogen_bonds_accepted": 0}, {"atoms": "Si2–F7", "group": "F", "length_ang": 1.638, "bond_order": 0.59, "charge": -0.59, "hydrogen_bonds_accepted": 0}]}], "barrier": {"at_25_C_kJ_per_mol": {"ωB97M-V": 37.1, "PBE0-D3(BJ)": 40.4, "r²SCAN-D4": 28.5, "LC-ωPBE-D3(BJ)": 40.1, "ωB97M-V in C-PCM": 51.7}, "range_over_the_methods_kJ_per_mol": 23.2, "that_range_as_percent_of_ωB97M-V's_barrier": 62, "by_ωB97M-V_it_runs": "from the separate reactants to saddle 1", "its_parts_by_ωB97M-V_kJ_per_mol": {"energy_in_a_vacuum": -8.8, "the_continuum": -43.5, "zero_point_energy": 24.9, "thermal_enthalpy": -7.6, "minus_T_times_entropy": 72.1}, "the_same_rise_by_the_structures'_B3LYP-D4_kJ_per_mol": 43.5}, "rates": [{"celsius": 25, "barrier_by_ωB97M-V_kJ_per_mol": 37.1, "log10_of_the_rate_per_second_with_1_mol_per_L_of_etchant": {"ωB97M-V": 6.3, "PBE0-D3(BJ)": 5.7, "r²SCAN-D4": 7.8, "LC-ωPBE-D3(BJ)": 5.8, "ωB97M-V in C-PCM": 3.7}, "log10_of_the_dilute_rate_constant_from_the_separate_reactants_by_ωB97M-V_L_per_mol_s": 6.3}, {"celsius": 80, "barrier_by_ωB97M-V_kJ_per_mol": 49.9, "log10_of_the_rate_per_second_with_1_mol_per_L_of_etchant": {"ωB97M-V": 5.5, "PBE0-D3(BJ)": 5.0, "r²SCAN-D4": 6.8, "LC-ωPBE-D3(BJ)": 5.1, "ωB97M-V in C-PCM": 3.3}}], "another_path": {"mechanism": "associative: the centre takes a new group, and the bond breaks afterwards", "points": ["the reactants' complex", {"point": "saddle 3", "what": "Between the two ends of its descents, Si2–F7 forms.", "unstable_mode_per_cm": "141i", "that_mode_mostly_changes": ["Si2–F7"], "free_energy_at_25_C_kJ_per_mol": {"ωB97M-V": 44.2, "PBE0-D3(BJ)": 43.8, "r²SCAN-D4": 34.3, "LC-ωPBE-D3(BJ)": 44.8, "ωB97M-V in C-PCM": 58.3}, "energy_without_thermal_terms_by_ωB97M-V_kJ_per_mol": -41.7, "centre": "Si2", "centre's_charge": 1.75, "centre's_neighbours": [{"atoms": "Si2–N6", "group": "NH₂, which leaves", "length_ang": 1.723, "bond_order": 0.8, "charge": -1.0, "hydrogen_bonds_accepted": 1}, {"atoms": "Si2–N1", "group": "NH₂", "length_ang": 1.702, "bond_order": 0.87, "charge": -1.03, "hydrogen_bonds_accepted": 0, "angle_from_the_leaving_atom": 129}, {"atoms": "Si2–N3", "group": "NH₃", "length_ang": 1.847, "bond_order": 0.55, "charge": -0.8, "hydrogen_bonds_accepted": 0, "angle_from_the_leaving_atom": 110}, {"atoms": "Si2–N4", "group": "NH(Si)", "length_ang": 1.738, "bond_order": 0.75, "charge": -1.2, "hydrogen_bonds_accepted": 0, "angle_from_the_leaving_atom": 102}, {"atoms": "Si2–F7", "group": "F", "length_ang": 2.367, "bond_order": 0.15, "charge": -0.69, "hydrogen_bonds_accepted": 2, "angle_from_the_leaving_atom": 79}]}, {"point": "intermediate 2", "what": "an adduct", "molecules": "Si₂H₁₁N₄F + F⁻ + 3 H₂O", "free_energy_at_25_C_kJ_per_mol": {"ωB97M-V": -14.8, "PBE0-D3(BJ)": -15.4, "r²SCAN-D4": -26.2, "LC-ωPBE-D3(BJ)": -12.1, "ωB97M-V in C-PCM": -5.2}, "energy_without_thermal_terms_by_ωB97M-V_kJ_per_mol": -111.4, "note": "It's the same molecule as intermediate 1, but for its conformer and any protons away from the centre, with a like group named as the one that leaves. So no saddle need be crossed between them.", "centre": "Si2", "centre's_charge": 1.76, "centre's_neighbours": [{"atoms": "Si2–N6", "group": "NH₂, which leaves", "length_ang": 1.752, "bond_order": 0.74, "charge": -1.01, "hydrogen_bonds_accepted": 1}, {"atoms": "Si2–N1", "group": "NH₃", "length_ang": 2.002, "bond_order": 0.42, "charge": -0.78, "hydrogen_bonds_accepted": 0, "angle_from_the_leaving_atom": 89}, {"atoms": "Si2–N3", "group": "NH₂", "length_ang": 1.758, "bond_order": 0.73, "charge": -1.01, "hydrogen_bonds_accepted": 1, "angle_from_the_leaving_atom": 119}, {"atoms": "Si2–N4", "group": "NH(Si)", "length_ang": 1.743, "bond_order": 0.74, "charge": -1.18, "hydrogen_bonds_accepted": 0, "angle_from_the_leaving_atom": 122}, {"atoms": "Si2–F7", "group": "F", "length_ang": 1.733, "bond_order": 0.46, "charge": -0.65, "hydrogen_bonds_accepted": 0, "angle_from_the_leaving_atom": 92}]}, "intermediate 1", "saddle 2", "the products' complex"], "barrier_at_25_C_kJ_per_mol": {"ωB97M-V": 44.2, "PBE0-D3(BJ)": 43.8, "r²SCAN-D4": 34.3, "LC-ωPBE-D3(BJ)": 44.8, "ωB97M-V in C-PCM": 58.3}}, "net_reaction": {"about": "That bond's reaction with the neutral reagent, between separate molecules in the continuum with no explicit water, each at 1 mol/L but for water, which is pure. Against eight measured equilibria, ωB97M-V's net reactions are 28 kJ/mol (109%) too favourable for the four in which HF replaces a borate's OH, and 6 (47%) off on average for the rest. Against the NBS tables (Wagman et al., J. Phys. Chem. Ref. Data 11, Suppl. 2, 1982), ωB97M-V in SMD hydrates a lone HF 14 kJ/mol (43%) too weakly, and a water 4 kJ/mol (16%) too strongly, which by itself makes the side with HF too high.", "smiles": "F + N[Si](N)(N)N[SiH3] >> N + N[Si](N)(F)N[SiH3]", "free_energy_at_25_C_kJ_per_mol": {"ωB97M-V": -93.9, "PBE0-D3(BJ)": -90.0, "r²SCAN-D4": -98.1, "LC-ωPBE-D3(BJ)": -90.7, "CCSD(T)": -92.8, "ωB97M-V in C-PCM": -95.0}, "energy_without_thermal_terms_by_ωB97M-V_kJ_per_mol": -90.2}, "starts_in_the_search": 10057, "series": ["Si–NH₂, with NH₂ or NHSiH₃ on the centre, in which what changes is the number of NHSiH₃ groups on the centre", "Si(NHSiH₃)(NH₂)₂–NH₂ with each etchant"], "structures_ang": {"the separate cluster": ["N -0.501 1.489 0.628", "Si 0.413 0.029 0.599", "N 2.025 0.571 0.354", "N 0.536 -1.035 1.945", "N -0.399 -0.903 -0.616", "Si -1.293 -0.331 -1.976", "H -0.137 2.301 1.121", "H -1.515 1.454 0.710", "H 2.795 -0.093 0.399", "H 2.219 1.297 -0.332", "H -0.263 -1.604 2.216", "H 1.068 -0.753 2.766", "H -0.229 -1.908 -0.598", "H -1.598 -1.494 -2.849", "H -0.539 0.672 -2.774", "H -2.581 0.309 -1.592"], "the reactants' complex": ["N 1.418 2.031 -0.057", "Si 0.583 0.573 -0.249", "N 1.334 -0.600 0.753", "N 0.373 0.298 -1.918", "Si 1.294 0.890 -3.258", "N -1.106 0.571 0.426", "F -2.118 -1.860 0.165", "F -1.296 0.767 3.074", "O -1.809 -1.843 2.828", "O -1.547 -1.985 -2.349", "O 1.293 0.612 3.428", "H 1.832 2.289 0.836", "H 1.239 2.846 -0.638", "H 0.810 -1.448 0.976", "H 2.298 -0.852 0.531", "H -0.289 -0.456 -2.157", "H 1.273 2.375 -3.315", "H 0.687 0.346 -4.497", "H 2.723 0.477 -3.209", "H -1.699 1.274 -0.029", "H -1.572 -0.374 0.277", "H -1.155 0.742 1.473", "H -1.629 -0.882 2.976", "H -1.939 -1.914 1.852", "H -1.778 -2.003 -1.375", "H -1.003 -2.773 -2.494", "H 1.480 0.185 2.563", "H 0.304 0.713 3.389"], "saddle 1": ["N -1.032 -0.264 2.322", "Si -0.231 0.228 0.854", "N 1.152 -0.755 0.880", "N -0.103 1.932 0.804", "Si 0.400 3.021 -0.446", "N -1.564 -0.273 -0.321", "F 0.661 0.648 -1.353", "F -1.298 -2.847 -0.838", "O -1.540 -3.102 1.796", "O 0.537 -1.833 -2.494", "O 3.234 0.569 -1.813", "H -1.932 0.169 2.533", "H -0.465 -0.246 3.170", "H 1.137 -1.624 1.407", "H 1.802 -0.785 0.103", "H -0.384 2.389 1.672", "H 0.206 4.370 0.173", "H 1.834 2.969 -0.816", "H -0.444 3.024 -1.665", "H -1.460 0.226 -1.210", "H -2.502 -0.078 0.044", "H -1.518 -1.315 -0.541", "H -1.398 -2.161 2.054", "H -1.446 -3.089 0.810", "H -0.118 -2.280 -1.903", "H 0.612 -0.926 -2.121", "H 3.600 1.397 -1.471", "H 2.259 0.636 -1.631"], "intermediate 1": ["N -0.817 -1.074 -0.153", "Si 0.310 -0.206 0.878", "N 1.936 -0.828 1.069", "N -0.197 1.308 1.576", "Si -0.949 1.519 3.112", "N 0.924 0.758 -0.767", "F -0.243 -1.048 2.288", "F 0.832 -1.175 -2.744", "O -1.204 0.226 -3.642", "O 2.239 -2.700 -1.118", "O -2.656 0.684 -1.210", "H -2.478 1.552 -0.816", "H -1.266 -1.877 0.284", "H 2.148 -1.249 1.972", "H 2.723 -0.247 0.784", "H -0.054 2.167 1.049", "H -0.106 1.089 4.260", "H -2.256 0.820 3.243", "H -1.208 2.976 3.274", "H 0.220 1.425 -1.096", "H 1.787 1.292 -0.634", "H 1.723 -2.182 -1.789", "H -0.438 -0.317 -3.315", "H -1.720 0.435 -2.836", "H 2.162 -2.143 -0.306", "H 1.071 0.092 -1.554", "H -0.457 -1.353 -1.069", "H -2.027 0.055 -0.739"], "saddle 2": ["N -0.893 0.708 2.660", "Si 0.105 0.717 1.275", "N 1.829 0.595 1.282", "N -0.644 -0.048 -0.060", "Si -2.240 -0.691 -0.140", "N 0.434 -1.840 2.097", "F 0.019 2.346 0.908", "F 0.583 0.412 -2.678", "O 0.101 2.888 -1.954", "O 2.808 -0.067 -1.348", "O -0.749 -1.309 -4.079", "H -0.245 -0.644 -3.529", "H -0.865 -0.051 3.332", "H 2.240 -0.176 1.802", "H 2.323 1.458 1.510", "H -0.163 0.035 -0.967", "H -2.460 -1.768 0.860", "H -2.436 -1.263 -1.497", "H -3.310 0.321 0.084", "H 0.925 -2.081 2.962", "H -0.484 -2.287 2.147", "H 2.500 0.161 -0.438", "H 0.033 2.816 -0.987", "H 0.277 1.957 -2.254", "H 2.003 0.094 -1.904", "H 0.935 -2.300 1.335", "H -1.132 1.594 3.099", "H -1.491 -1.577 -3.518"], "the products' complex": ["N -2.903 0.037 -0.615", "Si -1.644 0.713 0.329", "N -1.450 -0.308 1.690", "N -0.204 0.936 -0.542", "Si 0.671 2.363 -0.977", "N 2.396 0.241 1.786", "F -2.030 2.234 0.798", "F 0.871 -1.517 -1.556", "O 0.239 -2.546 0.806", "O 3.235 -0.611 -0.756", "O -1.614 -2.002 -2.313", "H -3.700 -0.380 -0.133", "H -3.238 0.583 -1.409", "H -0.810 0.000 2.423", "H -2.287 -0.706 2.117", "H 0.210 0.061 -0.910", "H -0.258 3.467 -1.326", "H 1.555 2.861 0.113", "H 1.522 2.049 -2.150", "H 2.305 -0.527 2.455", "H 1.452 0.593 1.610", "H -0.663 -1.849 -2.077", "H 0.514 -2.206 -0.082", "H -0.359 -1.843 1.143", "H 2.380 -0.963 -1.106", "H 2.998 -0.298 0.159", "H -2.097 -1.371 -1.735", "H 2.908 0.988 2.259"], "saddle 3": ["N -0.273 -0.824 -2.384", "Si 0.211 -0.445 -0.797", "N -0.826 -1.430 0.372", "N 1.754 -1.235 -0.667", "Si 3.035 -1.057 0.475", "N 0.554 1.100 -0.116", "F -1.939 0.544 -0.844", "F -1.213 -0.565 2.851", "O -2.853 1.118 1.590", "O -1.897 2.536 -2.509", "O 0.797 1.106 2.773", "H 0.428 -1.037 -3.090", "H -1.128 -0.445 -2.777", "H -0.481 -2.393 0.435", "H -1.791 -1.466 0.030", "H 1.853 -2.060 -1.259", "H 4.171 -1.901 0.023", "H 3.489 0.354 0.566", "H 2.668 -1.484 1.853", "H 1.441 1.514 -0.403", "H -0.186 1.794 -0.173", "H -0.894 -1.062 1.369", "H -2.281 0.520 2.131", "H -2.549 0.948 0.664", "H -1.038 2.469 -2.952", "H -1.909 1.768 -1.872", "H 0.046 0.472 2.921", "H 0.813 1.160 1.790"], "intermediate 2": ["N -0.292 -0.201 -1.416", "Si -0.663 -0.478 0.533", "N 0.363 0.916 0.838", "N 0.066 -2.058 0.448", "Si 0.276 -3.149 1.764", "N -2.364 -0.215 0.205", "F -0.959 -0.701 2.226", "F -0.230 2.550 -1.701", "O 2.343 2.199 -2.099", "O -2.541 2.597 -0.436", "O 2.945 0.383 0.037", "H -0.390 0.804 -1.672", "H -0.899 -0.749 -2.032", "H 0.258 1.694 0.182", "H 0.317 1.280 1.789", "H 0.426 -2.388 -0.444", "H 0.952 -4.361 1.223", "H -0.998 -3.596 2.388", "H 1.134 -2.618 2.858", "H -3.005 -0.482 0.951", "H -2.748 -0.528 -0.685", "H 2.031 0.544 0.426", "H 1.371 2.351 -1.948", "H 2.608 1.580 -1.387", "H -2.553 1.653 -0.140", "H -1.681 2.659 -0.928", "H 3.564 0.770 0.673", "H 0.669 -0.457 -1.655"]}, "run_times": ["search by a learned potential (OrbMol-v2) plus a model of solvation (28 atoms): 1,341 s on 32 vCPUs (AMD EPYC).", "convergence of saddles, with the descents to their ends, by B3LYP-D4 in C-PCM water, in PySCF, 3 runs (28 atoms): 551 to 800 s each on 8 vCPUs (AMD EPYC).", "relaxation of the lowest candidates by B3LYP-D4 in C-PCM water, in PySCF, 4 runs (28 atoms): 326 to 520 s each on 8 vCPUs (AMD EPYC).", "vibrations by B3LYP-D4 in C-PCM water, in PySCF, 9 runs (14 to 28 atoms): 147 to 949 s each on 16 vCPUs (AMD EPYC, Intel Xeon).", "def2-TZVPD single points in PySCF, in four functionals in SMD water, and in ωB97M-V also in C-PCM and a vacuum, 13 runs (2 to 28 atoms): 11 to 1,161 s each on 4 vCPUs (AMD EPYC, Intel Xeon).", "search by a learned potential (OrbMol-v2) plus a model of solvation, 4 runs (12 to 16 atoms): 138 to 333 s each on 16 vCPUs (AMD EPYC).", "relaxation of the lowest candidates by B3LYP-D4 in C-PCM water, in PySCF, 8 runs (2 to 16 atoms): 12 to 183 s each on 4 vCPUs (AMD EPYC, Intel Xeon).", "vibrations by B3LYP-D4 in C-PCM water, in PySCF, 5 runs (2 to 12 atoms): 7 to 189 s each on 4 vCPUs (AMD EPYC, Intel Xeon).", "search by a learned potential (OrbMol-v2) plus a model of solvation, 2 runs (2 to 4 atoms): 11 to 14 s each on 4 vCPUs (AMD EPYC)."]}